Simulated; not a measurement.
{"formula": "Li(O2)4", "space_group": "R-3m", "property": "orbital make-up of the electronic states", "method": {"name": "r²SCAN+rVV10, with Löwdin's projections of the states", "program": "our DFT code", "known_error": "In our tests on 61 crystals, our DFT code and VASP agreed within 0.05 eV on a centre and 1 point on a share nine times in ten, but another choice of orbitals often changes a share by 10 to 60% of itself, and typically moves a centre by 0.1 eV, or by 0.3 for an early metal's d and 0.7 for a metal's p."}, "notes": ["Our DFT code projects the states on free atoms' orbitals, made orthogonal by Löwdin's method, and our own script averages over energy, so counts and shares are approximate.", "A shell's centre is the mean energy of the middle 80% of its filled states, over all its element's atoms, and its marks are the means around their 10% and 90% points. Its count includes its share of the bonds, so a formally empty shell has one too.", "What a shell has below the lowest energy that is counted, as in the 2s bands of N, O and F, is left out, so its count can be short.", "Energies are from the Fermi level, and states are counted down to −12 eV. A shell may have gaps between its marks, so its centre is a mean and needn't be a level. Weight in a distant band can pull a mark far out, and the centre too.", "Densities of states are of both spins, and are converged to about 5%, except beside narrow peaks and in dips. Those at the Fermi level are averaged over about 0.1 eV, so beside a steep edge they take in its tail.", "The rest of the states lies in shells that aren't named, such as most elements' outer s, or in no orbital, as between the atoms. Most metals' empty p shells aren't projected on, so their neighbours' counts and shares take in part of that weight.", "The remaining notes are on the crystal's structure and ground state.", "r²SCAN+rVV10 can give a metal moments that are too large, or that the real one lacks, and can choose the wrong order."], "caution": "The crystal's structure or ground state is in some doubt; see the notes after the results.", "values": {"filled_shells": {"O 2p": {"electrons_per_atom": 3.9, "centre_eV": -6.19, "lower_mark_eV": -9.2, "upper_mark_eV": -1.7}}, "states_at_the_fermi_level_per_eV_per_atom": 0.026, "mean_states_per_eV_per_atom_in_ranges_from_the_fermi_level": {"−1.5 to 0 eV": 0.18, "−0.3 to 0 eV": 0.087, "0 to 0.3 eV": 0.14, "0 to 1.5 eV": 0.46}, "shares_at_the_fermi_level_percent": {"O 2p": 97, "the rest": 3}, "states_at_the_fermi_level_per_eV_per_atom_of_its_element": {"O 2p": 0.028}}, "structure": {"cell": {"a": 5.662, "c": 11.28}, "sites": [["Li", "3a", 0, 0, 0], ["O", "6c", 0, 0, 0.4467], ["O", "18h", 0.1653, 0.8347, 0.7784]], "relaxed_in": "r²SCAN+rVV10", "starting_structure": "a calculated one from the Materials Project"}, "ground_state": {"method": "r²SCAN+rVV10", "program": "our DFT code", "energy_above_hull_meV_per_atom": 44, "magnetic_order": "ferrimagnetic", "kind_of_order_is_decided_in_this_method": false}, "notes_on_the_results": {"notes": ["Within 1.5 eV of the Fermi level the density of states, per eV and atom and averaged over about 0.1 eV, is highest (1.10) at +1.15 eV. It stays above half of that from +0.93 to +1.33 eV. Unaveraged, it is under 0.002, as in a gap or a very light band, from about −1.08 to −0.88 eV.", "The remaining notes are on the crystal's structure and ground state.", "The crystal's relaxation began in space group P1 with 9 atoms in the primitive cell, and ended within 0.03 Å of the higher symmetry of space group R-3m.", "The crystal's strongest bonds, judged by their lengths, formed chains before its relaxation, and now form a three-dimensional network.", "Learned potentials relaxed some other structures of this formula and put them higher, and DFT didn't calculate them, so one may still be lower.", "The magnetic order is undecided, since the lowest states are too close to rank with confidence.", "The crystal's O₂ or O₃ groups have unpaired electrons, which r²SCAN+rVV10 spreads into a band. The superoxides of K, Rb and Cs are really insulators (Kováčik et al., 2012, arXiv:1206.1423), and this crystal may well be one too."]}, "run_times": {"this_property": ["Our DFT code, r²SCAN+rVV10 single point with density of states (9 atoms, 7×7×7 k-mesh, 15×15×15 k-mesh for the density of states, spin-polarised): 1.8 min on 16 vCPUs (AMD EPYC)."]}}